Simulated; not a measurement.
{"formula": "ScZrCoRu", "space_group": "F-43m", "property": "altermagnetism and spin splitting", "method": {"name": "r²SCAN", "program": "our DFT code", "known_error": "Its classing of a given order agreed with a second analysis for all 137 antiferromagnets in our tests, so it is as sure as the calculated order and structure."}, "notes": ["The remaining notes are on the crystal's structure and ground state.", "r²SCAN puts the magnetic metals Cr, Fe and Co too low in energy beside many of their compounds, so one that has been made can seem unstable, most of all where that element is among its competing phases.", "r²SCAN can give a metal moments that are too large, or that the real one lacks, and can choose the wrong order."], "values": {"is_altermagnet": false, "largest_spin_moment_within_a_sphere_μB": 1.31}, "structure": {"cell": {"a": 6.407}, "sites": [["Sc", "4a", 0, 0, 0], ["Zr", "4b", 0.5, 0.5, 0.5], ["Co", "4c", 0.25, 0.25, 0.25], ["Ru", "4d", 0.75, 0.75, 0.75]], "relaxed_in": "r²SCAN", "starting_structure": "a calculated one from the Alexandria database"}, "ground_state": {"method": "r²SCAN", "program": "our DFT code", "energy_above_hull_meV_per_atom": 11, "magnetic_order": "antiferromagnetic"}, "repeats": [{"of": "an analysis of altermagnetism", "report": ["VASP calculated it again in r²SCAN, from its magnetic order and with no atom moved. The largest moment in an atom's sphere is 1.32 μB, where it was 1.31.", "Spin symmetry: it isn't an altermagnet, since a translation takes one spin's atoms to the other's, which makes the two spins' bands the same at every k-point. None of the orders that the ground state searched is one.", "VASP made no search of its own for magnetic orders."], "run_times": {"this_calculation": ["VASP, r²SCAN single point (8 atoms, 36 k-points, spin-polarised, light settings): 4.0 min on 4 vCPUs (AMD EPYC).", "VASP, r²SCAN single point (8 atoms, 360 k-points, spin-polarised): 6.8 min on 16 vCPUs (Intel Xeon).", "Together these used 2.1 vCPU-hours."]}}], "notes_on_the_results": {"notes": ["In the calculated order, spins are opposed in 2/3 of the Co–Co pairs at 4.53 Å and in none at 6.41 Å. The real crystal's pattern can be another.", "It isn't an altermagnet, since a translation takes one spin's atoms to the other's, which makes the two spins' bands the same at every k-point. None of the orders that were searched is one."]}}